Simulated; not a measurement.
{"formula": "C6H14F4HfN2O2", "space_group": "C2/c", "property": "band gap", "method": {"name": "HSE06, without phonons or spin–orbit coupling, but for the values that name the coupling", "program": "dft", "known_error": "In our tests on crystals of molecules or rare-gas atoms, HSE06's gap was 2 to 4.6 eV narrower than our G₀W₀'s and 3.8 narrower than one measured band gap, though 0.3 above one edge of absorption."}, "notes": ["HSE06's band edges were sought on its k-mesh, at points where the ground state's bands lie at or near their edges, and where its own levels pointed to a narrower gap. So a place that symmetry doesn't fix is usually taken from those bands, and is only rough.", "The change that spin–orbit coupling makes to the gap is from HSE06 made self-consistent with it.", "Coordinates of k are in the reciprocal axes of the conventional cell."], "structure": {"cell": {"a": 13.835, "b": 6.849, "c": 11.31, "beta": 99.86}, "sites": [["N", "8f", 0.1418, 0.0803, 0.017], ["H", "8f", 0.017, 0.2441, 0.0101], ["H", "8f", 0.0742, 0.0674, 0.1691], ["H", "8f", 0.1407, 0.146, 0.6409], ["H", "8f", 0.205, 0.1293, 0.4198], ["H", "8f", 0.2046, 0.0686, 0.1982], ["H", "8f", 0.2117, 0.4992, 0.4703], ["H", "8f", 0.2363, 0.1157, 0.8927], ["Hf", "4e", 0, 0.5076, 0.25], ["C", "8f", 0.0752, 0.2, 0.9614], ["C", "8f", 0.1398, 0.0134, 0.1386], ["C", "8f", 0.2231, 0.0127, 0.9611], ["O", "8f", 0.0779, 0.2632, 0.857], ["F", "8f", 0.0744, 0.3099, 0.3531], ["F", "8f", 0.0995, 0.4664, 0.6447]], "relaxed_in": "r²SCAN+rVV10", "starting_structure": "a measured one from the Crystallography Open Database"}, "values": {"band_gap_eV": 6.17, "gap_type": "direct", "valence_top_at": "near k = (0, 0.44, 0)", "conduction_bottom_at": "near k = (0, 0.44, 0)", "least_direct_gap_eV": 6.17, "band_gap_with_spin_orbit_eV": 6.17, "least_direct_gap_with_spin_orbit_eV": 6.17}, "ground_state": {"method": "r²SCAN+rVV10", "program": "dft", "energy_above_hull_meV_per_atom": 142, "band_gap_eV": 5.07, "band_gap_with_spin_orbit_eV": 5.07, "magnetic_order": "none"}, "notes_on_the_results": {"notes": ["The remaining notes are on the crystal's structure and ground state.", "Its volume ends 6% smaller than in the measured structure from which it began. The calculation leaves out thermal and zero-point expansion."]}, "run_times": {"this_property": ["HSE06 single point with band energies, 2 runs (58 atoms): 36 s (9 k-points, bands at 2 k-points) and 60 s (15 k-points, bands at 7 k-points) on 16 vCPUs (Intel Xeon).", "HSE06+SOC single point with band energies (58 atoms, 9 k-points, bands at 2 k-points): 3.0 min on 32 vCPUs (Intel Xeon).", "Together these used 2.0 vCPU-hours."]}}